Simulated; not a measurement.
{"subject": "A step of wet etching: the Si–Si bond of SiF–Si at a corner of a ten-atom cage cut from silicon and capped with H, as on a (111) face, attacked in water by NH₂O⁻, with 3 further water molecules", "context": "The cluster is a free molecule that stands for one site of silicon, with no lattice to hold it. The etchant is met in alkalis with hydroxylamine. Clusters and etchants are crossed systematically, so this needn't be a workable etch, and one step's rate isn't a film's etch rate.", "cluster_smiles": "F[Si:1]12[SiH2][SiH]3[SiH2][SiH]([SiH2][SiH]([SiH2]3)[SiH2:2]1)[SiH2]2", "etchant_smiles": "[O-:3]N", "numbered_atoms": "1 is the centre, 2 leaves it, and 3 or an atom like it attacks. Protons on N, O, S and halogens are free to move, so the names are of the starting forms.", "total_charge": -1, "method": {"search": "A learned potential (OrbMol-v2), with a correction for the solvent that we fitted to DFT, searched at random for the complexes, intermediates and saddles, with protons passing directly or by way of the other molecules. It kept only paths on which the named etchant breaks the named bond, though a water may bind the centre too, and which leave the cluster's other bonds whole. So an attack by another of the molecules, on another bond or on a capping group may be faster. Most of that search ran on a quicker network that we taught to copy the potential, which then refined the lowest. All structures are closed shells, so no path by way of radicals, or of the solid's own electrons and holes, was searched.", "structures_and_vibrations": "B3LYP-D4 in PySCF, in a C-PCM continuum of water with SMD's radii (but at least 2 Å for metals), then converged the lowest candidates, followed each saddle downhill to both its ends by relaxations in short steps, and gave the vibrations, by differences of its forces. Its basis is def2-SVP on H to F, and def2-TZVP on heavier atoms without the main groups' f functions, with diffuse functions on N, chalcogens and halogens. Every structure, vibration and energy here is from DFT or beyond. ", "energies": "Final energies are single points by PySCF, in the def2-TZVPD basis with density fitting, in SMD's continuum of water at 25 °C, with SMD18's radii for Br and I and at least 2 Å for each metal. Elements past Kr have def2's scalar-relativistic core potentials, and there is no other relativity, no spin–orbit coupling and no counterpoise correction. The second continuum is C-PCM, with 1.2 times the van der Waals radii (1.32 Å for H, and at least 2.4 Å for metals) and no surface tensions. The values in a vacuum are on the same structures. There most ions with two or more negative charges don't bind their last electrons, which only the basis holds in.", "charges_and_bond_orders": "Charges, Wiberg's bond orders (both in intrinsic atomic orbitals) and frontier levels are ωB97M-V's in SMD. Atoms are numbered by their lines in that point's own structure, and angles are in degrees.", "free_energies": "A free energy adds to each method's energy the zero-point and thermal terms of a rigid rotor and harmonic oscillator, with Grimme's free-rotor entropy for soft modes, at 1 mol/L. Each state is the lowest arrangement that was found for it, with no symmetry number or entropy of conformers, so values are for one bond. Changes of conformer and of hydrogen bonds, the moves of protons away from an intermediate's centre or within the reactants' and products' complexes, and a metal's uptake of water are all taken to be fast.", "barriers_and_rates": "The barrier is the largest rise in free energy along the path, from the separate reactants, their complex, or any intermediate that is reached before that rise's top. B3LYP-D4, with estimated thermal terms, judges which minima off the path are so reached. But where such a minimum seemed deep enough to raise the barrier, and its way in lay within about 30 kJ/mol of that top, ωB97M-V at 25 °C settles it for all methods. Every method's barrier is along the path that is lowest by ωB97M-V, which needn't be its own lowest. Rates are Eyring's, with no tunnelling or recrossing. The continuum is that of pure water at 25 °C at every temperature, which is a rough stand-in for a hot or concentrated bath, and its own entropy is counted in the energy. Bringing molecules together costs a gas's entropy here, so a barrier from the separate reactants probably grows too fast with temperature, by roughly 15 kJ/mol in 100 K, and these rates give no reliable activation energy."}, "known_errors": "These calculations missed their check against measurements, in every method. On 31 measured rates of molecules in water, ωB97M-V's barriers are 13 kJ/mol (17%) off on average, which is over a hundredfold in rate. It orders 49 of 53 clearly different pairs of molecules' rates rightly, but its differences are about as far off as the measured ones are large. Against 19 etch rates of Si, Ge and their compounds, each taken as one site's barrier, it's 27 kJ/mol (30%) off, and orders only 16 of 21 clear pairs rightly, so it doesn't predict selectivities. Its 22 activation energies are 30 kJ/mol (51%) too low on average. No molecule tested an oxidation, fluoride's attack on Si, or any bond of Si or Ge but Si–O, and nothing tested HfO₂, ZrO₂, a low-k film or any III–V compound but AlN. For Si–Si and Si–H bonds, ωB97M-V's barriers are 4 kJ/mol (5%) off on average against five etch rates of silicon, in baths with no oxidant. In our own tests, three new searches in place of the one, with an earlier and less thorough way of following them up, moved 102 barriers by 4 kJ/mol (6%) on average, 13 of them by over 10, and by at most 26. Converging and vibrating the structures again in a triple-zeta basis on every atom moved 21 smaller cases' barriers by 1.2 kJ/mol (1.4%) on average, and by at most 4. The forces leave out the grid's response. Adding it, on a finer grid, moved 34 structures' free energies by 0.3 kJ/mol on average (0.4% of a typical barrier), and by at most 3.", "separate_reactants": {"about": "The zero of every level is the cluster alone at 1 mol/L, and the etchant together with its waters at 1 mol/L, each in the continuum. The etchant's waters are arranged as in a further search, for forms with fewer hydrogen bonds, whose softer vibrations lower the free energy. ", "cluster": {"centre": "Si2", "centre's_charge": 0.58, "centre's_neighbours": [{"atoms": "Si2–Si10", "group": "SiH₂(Si), which leaves", "length_ang": 2.349, "bond_order": 0.96, "charge": 0.2}, {"atoms": "Si2–F1", "group": "F", "length_ang": 1.654, "bond_order": 0.59, "charge": -0.59, "hydrogen_bonds_accepted": 0, "angle_from_the_leaving_atom": 108}, {"atoms": "Si2–Si3", "group": "SiH₂(Si)", "length_ang": 2.35, "bond_order": 0.96, "charge": 0.2, "angle_from_the_leaving_atom": 110}, {"atoms": "Si2–Si11", "group": "SiH₂(Si)", "length_ang": 2.35, "bond_order": 0.96, "charge": 0.2, "angle_from_the_leaving_atom": 110}], "highest_filled_eV": -9.364, "lowest_empty_eV": -0.008}, "etchant_with_its_waters": {"molecules": "H₂NO⁻ + 3 H₂O", "highest_filled_eV": -8.154, "imaginary_modes_counted_as_real_per_cm": ["20i"]}}, "mechanism": "associative: the centre takes a new group, and the bond breaks afterwards", "lowest_path_found": [{"point": "the reactants' complex", "molecules": "Si₁₀H₁₅F + H₂NO⁻ + 3 H₂O", "free_energy_at_25_C_kJ_per_mol": {"ωB97M-V": 31.9, "PBE0-D3(BJ)": 31.2, "r²SCAN-D4": 30.3, "LC-ωPBE-D3(BJ)": 33.1, "ωB97M-V in C-PCM": 49.6}, "energy_without_thermal_terms_by_ωB97M-V_kJ_per_mol": -33.3, "centre": "Si2", "centre's_charge": 0.55, "centre's_neighbours": [{"atoms": "Si2–Si10", "group": "SiH₂(Si), which leaves", "length_ang": 2.351, "bond_order": 0.96, "charge": 0.21}, {"atoms": "Si2–F1", "group": "F", "length_ang": 1.665, "bond_order": 0.58, "charge": -0.57, "hydrogen_bonds_accepted": 2, "angle_from_the_leaving_atom": 107}, {"atoms": "Si2–Si3", "group": "SiH₂(Si)", "length_ang": 2.349, "bond_order": 0.97, "charge": 0.21, "angle_from_the_leaving_atom": 110}, {"atoms": "Si2–Si11", "group": "SiH₂(Si)", "length_ang": 2.349, "bond_order": 0.97, "charge": 0.21, "angle_from_the_leaving_atom": 110}]}, {"point": "saddle 1", "what": "Between the two ends of its descents, Si2–O12 forms.", "unstable_mode_per_cm": "56i", "that_mode_mostly_changes": ["Si2–O12"], "free_energy_at_25_C_kJ_per_mol": {"ωB97M-V": 37.5, "PBE0-D3(BJ)": 40.5, "r²SCAN-D4": 35.0, "LC-ωPBE-D3(BJ)": 42.4, "ωB97M-V in C-PCM": 48.3}, "energy_without_thermal_terms_by_ωB97M-V_kJ_per_mol": -30.7, "centre": "Si2", "centre's_charge": 0.6, "centre's_neighbours": [{"atoms": "Si2–Si10", "group": "SiH₂(Si), which leaves", "length_ang": 2.343, "bond_order": 0.96, "charge": 0.22}, {"atoms": "Si2–F1", "group": "F", "length_ang": 1.657, "bond_order": 0.58, "charge": -0.57, "hydrogen_bonds_accepted": 1, "angle_from_the_leaving_atom": 114}, {"atoms": "Si2–Si3", "group": "SiH₂(Si)", "length_ang": 2.376, "bond_order": 0.93, "charge": 0.17, "angle_from_the_leaving_atom": 104}, {"atoms": "Si2–Si11", "group": "SiH₂(Si)", "length_ang": 2.344, "bond_order": 0.96, "charge": 0.22, "angle_from_the_leaving_atom": 118}, {"atoms": "Si2–O12", "group": "O(N)", "length_ang": 2.876, "bond_order": 0.07, "charge": -0.66, "hydrogen_bonds_accepted": 2, "angle_from_the_leaving_atom": 80}]}, {"point": "intermediate 1", "what": "an adduct", "molecules": "Si₁₀H₁₇NOF⁻ + 3 H₂O", "free_energy_at_25_C_kJ_per_mol": {"ωB97M-V": -14.3, "PBE0-D3(BJ)": -5.5, "r²SCAN-D4": -11.4, "LC-ωPBE-D3(BJ)": 1.2, "ωB97M-V in C-PCM": -15.3}, "energy_without_thermal_terms_by_ωB97M-V_kJ_per_mol": -95.1, "centre": "Si2", "centre's_charge": 0.77, "centre's_neighbours": [{"atoms": "Si2–Si10", "group": "SiH₂(Si), which leaves", "length_ang": 2.482, "bond_order": 0.76, "charge": 0.05}, {"atoms": "Si2–F1", "group": "F", "length_ang": 1.804, "bond_order": 0.37, "charge": -0.64, "hydrogen_bonds_accepted": 1, "angle_from_the_leaving_atom": 171}, {"atoms": "Si2–Si3", "group": "SiH₂(Si)", "length_ang": 2.359, "bond_order": 0.92, "charge": 0.17, "angle_from_the_leaving_atom": 93}, {"atoms": "Si2–Si11", "group": "SiH₂(Si)", "length_ang": 2.363, "bond_order": 0.91, "charge": 0.16, "angle_from_the_leaving_atom": 94}, {"atoms": "Si2–O12", "group": "O(N)", "length_ang": 1.741, "bond_order": 0.63, "charge": -0.61, "hydrogen_bonds_accepted": 1, "angle_from_the_leaving_atom": 82}]}, {"point": "saddle 2", "what": "Between the two ends of its descents, Si2–O14 forms and Si2–Si10 breaks.", "unstable_mode_per_cm": "49i", "that_mode_mostly_changes": ["Si2–O14"], "free_energy_at_25_C_kJ_per_mol": {"ωB97M-V": 30.9, "PBE0-D3(BJ)": 52.1, "r²SCAN-D4": 45.5, "LC-ωPBE-D3(BJ)": 63.7, "ωB97M-V in C-PCM": 26.8}, "energy_without_thermal_terms_by_ωB97M-V_kJ_per_mol": -41.9, "centre": "Si2", "centre's_charge": 1.08, "centre's_neighbours": [{"atoms": "Si2–Si10", "group": "SiH₂(Si), which leaves", "length_ang": 4.7, "bond_order": 0, "charge": -0.34}, {"atoms": "Si2–F1", "group": "F", "length_ang": 1.662, "bond_order": 0.56, "charge": -0.6, "hydrogen_bonds_accepted": 0, "angle_from_the_leaving_atom": 139}, {"atoms": "Si2–Si3", "group": "SiH₂(Si)", "length_ang": 2.353, "bond_order": 0.93, "charge": 0.17, "angle_from_the_leaving_atom": 64}, {"atoms": "Si2–Si11", "group": "SiH₂(Si)", "length_ang": 2.347, "bond_order": 0.95, "charge": 0.2, "angle_from_the_leaving_atom": 65}, {"atoms": "Si2–O12", "group": "O(N)", "length_ang": 1.67, "bond_order": 0.75, "charge": -0.62, "hydrogen_bonds_accepted": 0, "angle_from_the_leaving_atom": 118}, {"atoms": "Si2–O14", "group": "OH₂", "length_ang": 3.063, "bond_order": 0.05, "charge": -0.83, "hydrogen_bonds_accepted": 0, "angle_from_the_leaving_atom": 45}]}, {"point": "intermediate 2", "what": "an intermediate with the bond broken and a new group on the centre", "molecules": "Si₁₀H₁₉NO₂F⁻ + 2 H₂O", "free_energy_at_25_C_kJ_per_mol": {"ωB97M-V": 21.8, "PBE0-D3(BJ)": 40.6, "r²SCAN-D4": 30.1, "LC-ωPBE-D3(BJ)": 48.8, "ωB97M-V in C-PCM": 12.9}, "energy_without_thermal_terms_by_ωB97M-V_kJ_per_mol": -58.6, "centre": "Si2", "centre's_charge": 1.1, "centre's_neighbours": [{"atoms": "Si2–Si10", "group": "SiH₂(Si), which leaves", "length_ang": 4.322, "bond_order": 0, "charge": -0.3}, {"atoms": "Si2–F1", "group": "F", "length_ang": 1.746, "bond_order": 0.45, "charge": -0.64, "hydrogen_bonds_accepted": 0, "angle_from_the_leaving_atom": 140}, {"atoms": "Si2–Si3", "group": "SiH₂(Si)", "length_ang": 2.354, "bond_order": 0.91, "charge": 0.14, "angle_from_the_leaving_atom": 73}, {"atoms": "Si2–Si11", "group": "SiH₂(Si)", "length_ang": 2.35, "bond_order": 0.93, "charge": 0.18, "angle_from_the_leaving_atom": 72}, {"atoms": "Si2–O12", "group": "O(N)", "length_ang": 1.704, "bond_order": 0.68, "charge": -0.64, "hydrogen_bonds_accepted": 0, "angle_from_the_leaving_atom": 127}, {"atoms": "Si2–O14", "group": "OH₂", "length_ang": 1.962, "bond_order": 0.37, "charge": -0.73, "hydrogen_bonds_accepted": 0, "angle_from_the_leaving_atom": 44}]}, {"point": "saddle 3", "what": "Between the two ends of its descents, H34 moves from O14 to Si10.", "unstable_mode_per_cm": "902i", "that_mode_mostly_changes": ["O14–H34", "Si10–H34"], "free_energy_at_25_C_kJ_per_mol": {"ωB97M-V": 22.7, "PBE0-D3(BJ)": 37.6, "r²SCAN-D4": 21.3, "LC-ωPBE-D3(BJ)": 44.2, "ωB97M-V in C-PCM": 13.6}, "energy_without_thermal_terms_by_ωB97M-V_kJ_per_mol": -46.8, "centre": "Si2", "centre's_charge": 1.13, "centre's_neighbours": [{"atoms": "Si2–Si10", "group": "SiH₂(Si), which leaves", "length_ang": 4.24, "bond_order": 0, "charge": -0.14}, {"atoms": "Si2–F1", "group": "F", "length_ang": 1.772, "bond_order": 0.43, "charge": -0.65, "hydrogen_bonds_accepted": 0, "angle_from_the_leaving_atom": 142}, {"atoms": "Si2–Si3", "group": "SiH₂(Si)", "length_ang": 2.358, "bond_order": 0.9, "charge": 0.13, "angle_from_the_leaving_atom": 75}, {"atoms": "Si2–Si11", "group": "SiH₂(Si)", "length_ang": 2.354, "bond_order": 0.91, "charge": 0.17, "angle_from_the_leaving_atom": 74}, {"atoms": "Si2–O12", "group": "O(N)", "length_ang": 1.711, "bond_order": 0.67, "charge": -0.64, "hydrogen_bonds_accepted": 0, "angle_from_the_leaving_atom": 126}, {"atoms": "Si2–O14", "group": "OH₂", "length_ang": 1.864, "bond_order": 0.44, "charge": -0.79, "hydrogen_bonds_accepted": 0, "angle_from_the_leaving_atom": 41}], "other_changing_bonds": [{"atoms": "Si10–H34", "length_ang": 1.89, "bond_order": 0.48}, {"atoms": "O14–H34", "length_ang": 1.198, "bond_order": 0.43}]}, {"point": "the products' complex", "molecules": "Si₁₀H₁₉NO₂F⁻ + 2 H₂O", "free_energy_at_25_C_kJ_per_mol": {"ωB97M-V": -112.0, "PBE0-D3(BJ)": -68.4, "r²SCAN-D4": -90.9, "LC-ωPBE-D3(BJ)": -85.2, "ωB97M-V in C-PCM": -117.6}, "energy_without_thermal_terms_by_ωB97M-V_kJ_per_mol": -182.7, "centre": "Si2", "centre's_charge": 1.15, "centre's_neighbours": [{"atoms": "Si2–Si10", "group": "SiH₃(Si), which leaves", "length_ang": 4.41, "bond_order": 0, "charge": 0.42}, {"atoms": "Si2–F1", "group": "F", "length_ang": 1.814, "bond_order": 0.38, "charge": -0.64, "hydrogen_bonds_accepted": 0}, {"atoms": "Si2–Si3", "group": "SiH₂(Si)", "length_ang": 2.355, "bond_order": 0.89, "charge": 0.16}, {"atoms": "Si2–Si11", "group": "SiH₂(Si)", "length_ang": 2.358, "bond_order": 0.88, "charge": 0.14}, {"atoms": "Si2–O12", "group": "O(N)", "length_ang": 1.783, "bond_order": 0.54, "charge": -0.64, "hydrogen_bonds_accepted": 1}, {"atoms": "Si2–O14", "group": "OH", "length_ang": 1.706, "bond_order": 0.67, "charge": -0.87, "hydrogen_bonds_accepted": 1}]}], "barrier": {"at_25_C_kJ_per_mol": {"ωB97M-V": 45.2, "PBE0-D3(BJ)": 57.5, "r²SCAN-D4": 56.9, "LC-ωPBE-D3(BJ)": 63.7, "ωB97M-V in C-PCM": 49.6}, "range_over_the_methods_kJ_per_mol": 18.5, "that_range_as_percent_of_ωB97M-V's_barrier": 41, "by_ωB97M-V_it_runs": "from intermediate 1 to saddle 2", "its_parts_by_ωB97M-V_kJ_per_mol": {"energy_in_a_vacuum": 76.4, "the_continuum": -23.2, "zero_point_energy": -6.1, "thermal_enthalpy": 0.7, "minus_T_times_entropy": -2.6}, "the_same_rise_by_the_structures'_B3LYP-D4_kJ_per_mol": 50.4}, "rates": [{"celsius": 25, "barrier_by_ωB97M-V_kJ_per_mol": 45.2, "log10_of_the_rate_per_second_with_1_mol_per_L_of_etchant": {"ωB97M-V": 4.9, "PBE0-D3(BJ)": 2.7, "r²SCAN-D4": 2.8, "LC-ωPBE-D3(BJ)": 1.6, "ωB97M-V in C-PCM": 4.1}}, {"celsius": 80, "barrier_by_ωB97M-V_kJ_per_mol": 48.6, "log10_of_the_rate_per_second_with_1_mol_per_L_of_etchant": {"ωB97M-V": 5.7, "PBE0-D3(BJ)": 3.5, "r²SCAN-D4": 4.4, "LC-ωPBE-D3(BJ)": 1.7, "ωB97M-V in C-PCM": 4.0}}], "another_path": {"mechanism": "associative: the centre takes a new group, and the bond breaks afterwards", "points": ["the reactants' complex", "saddle 1", "intermediate 1", {"point": "held point 1", "what": "No lower saddle was found for this part, in which Si2–Si10 breaks. In its place this is the structure relaxed with Si2–Si10 held apart, from which DFT falls to the bonded side when it's let go.", "force_left_on_that_bond_eV_per_ang": 0.09, "free_energy_at_25_C_kJ_per_mol": {"ωB97M-V": 16.0, "PBE0-D3(BJ)": 36.1, "r²SCAN-D4": 31.3, "LC-ωPBE-D3(BJ)": 46.8, "ωB97M-V in C-PCM": 12.8}, "energy_without_thermal_terms_by_ωB97M-V_kJ_per_mol": -52.7, "centre": "Si2", "centre's_charge": 1.08, "centre's_neighbours": [{"atoms": "Si2–Si10", "group": "SiH₂(Si), which leaves", "length_ang": 4.217, "bond_order": 0, "charge": -0.35}, {"atoms": "Si2–F1", "group": "F", "length_ang": 1.642, "bond_order": 0.6, "charge": -0.58, "hydrogen_bonds_accepted": 0, "angle_from_the_leaving_atom": 91}, {"atoms": "Si2–Si3", "group": "SiH₂(Si)", "length_ang": 2.35, "bond_order": 0.94, "charge": 0.19, "angle_from_the_leaving_atom": 69}, {"atoms": "Si2–Si11", "group": "SiH₂(Si)", "length_ang": 2.359, "bond_order": 0.93, "charge": 0.16, "angle_from_the_leaving_atom": 69}, {"atoms": "Si2–O12", "group": "O(N)", "length_ang": 1.678, "bond_order": 0.73, "charge": -0.64, "hydrogen_bonds_accepted": 0, "angle_from_the_leaving_atom": 162}]}, {"point": "intermediate 3", "what": "an intermediate with the bond broken and a new group on the centre", "molecules": "Si₁₀H₁₇NOF⁻ + 3 H₂O", "free_energy_at_25_C_kJ_per_mol": {"ωB97M-V": 3.9, "PBE0-D3(BJ)": 22.1, "r²SCAN-D4": 22.2, "LC-ωPBE-D3(BJ)": 32.3, "ωB97M-V in C-PCM": 3.6}, "energy_without_thermal_terms_by_ωB97M-V_kJ_per_mol": -62.0, "centre": "Si2", "centre's_charge": 1.08, "centre's_neighbours": [{"atoms": "Si2–Si10", "group": "SiH₂(Si), which leaves", "length_ang": 3.911, "bond_order": 0, "charge": -0.27}, {"atoms": "Si2–F1", "group": "F", "length_ang": 1.653, "bond_order": 0.58, "charge": -0.6, "hydrogen_bonds_accepted": 0, "angle_from_the_leaving_atom": 177}, {"atoms": "Si2–Si3", "group": "SiH₂(Si)", "length_ang": 2.352, "bond_order": 0.93, "charge": 0.18, "angle_from_the_leaving_atom": 76}, {"atoms": "Si2–Si11", "group": "SiH₂(Si)", "length_ang": 2.352, "bond_order": 0.94, "charge": 0.19, "angle_from_the_leaving_atom": 74}, {"atoms": "Si2–O12", "group": "O(N)", "length_ang": 1.677, "bond_order": 0.72, "charge": -0.62, "hydrogen_bonds_accepted": 1, "angle_from_the_leaving_atom": 77}]}, {"point": "saddle 4", "what": "Between the two ends of its descents, H34 moves from O14 to Si10.", "unstable_mode_per_cm": "1632i", "that_mode_mostly_changes": ["O14–H34", "Si10–H34"], "free_energy_at_25_C_kJ_per_mol": {"ωB97M-V": 37.7, "PBE0-D3(BJ)": 49.1, "r²SCAN-D4": 37.7, "LC-ωPBE-D3(BJ)": 56.8, "ωB97M-V in C-PCM": 38.4}, "energy_without_thermal_terms_by_ωB97M-V_kJ_per_mol": -12.7, "centre": "Si2", "centre's_charge": 1.09, "centre's_neighbours": [{"atoms": "Si2–Si10", "group": "SiH₃(Si), which leaves", "length_ang": 3.974, "bond_order": 0, "charge": 0.06}, {"atoms": "Si2–F1", "group": "F", "length_ang": 1.647, "bond_order": 0.59, "charge": -0.59, "hydrogen_bonds_accepted": 0, "angle_from_the_leaving_atom": 176}, {"atoms": "Si2–Si3", "group": "SiH₂(Si)", "length_ang": 2.357, "bond_order": 0.93, "charge": 0.18, "angle_from_the_leaving_atom": 76}, {"atoms": "Si2–Si11", "group": "SiH₂(Si)", "length_ang": 2.356, "bond_order": 0.94, "charge": 0.18, "angle_from_the_leaving_atom": 72}, {"atoms": "Si2–O12", "group": "O(N)", "length_ang": 1.673, "bond_order": 0.73, "charge": -0.62, "hydrogen_bonds_accepted": 1, "angle_from_the_leaving_atom": 78}], "other_changing_bonds": [{"atoms": "Si10–H34", "length_ang": 1.739, "bond_order": 0.66}, {"atoms": "O14–H34", "length_ang": 1.374, "bond_order": 0.3}]}, "the products' complex"], "barrier_at_25_C_kJ_per_mol": {"ωB97M-V": 52.0, "PBE0-D3(BJ)": 54.6, "r²SCAN-D4": 49.1, "LC-ωPBE-D3(BJ)": 56.8, "ωB97M-V in C-PCM": 53.7}}, "other_minima": [{"point": "intermediate 4", "what": "an adduct", "molecules": "Si₁₀H₁₆OF⁻ + H₃NO + 2 H₂O", "free_energy_at_25_C_kJ_per_mol": {"ωB97M-V": -25.4, "PBE0-D3(BJ)": -17.6, "r²SCAN-D4": -18.4, "LC-ωPBE-D3(BJ)": -16.1, "ωB97M-V in C-PCM": -27.6}, "energy_without_thermal_terms_by_ωB97M-V_kJ_per_mol": -96.3, "centre": "Si2", "centre's_charge": 0.77, "centre's_neighbours": [{"atoms": "Si2–Si10", "group": "SiH₂(Si), which leaves", "length_ang": 2.356, "bond_order": 0.92, "charge": 0.17}, {"atoms": "Si2–F1", "group": "F", "length_ang": 1.944, "bond_order": 0.28, "charge": -0.63, "hydrogen_bonds_accepted": 2, "angle_from_the_leaving_atom": 87}, {"atoms": "Si2–Si3", "group": "SiH₂(Si)", "length_ang": 2.357, "bond_order": 0.92, "charge": 0.16, "angle_from_the_leaving_atom": 121}, {"atoms": "Si2–Si11", "group": "SiH₂(Si)", "length_ang": 2.47, "bond_order": 0.78, "charge": 0.05, "angle_from_the_leaving_atom": 94}, {"atoms": "Si2–O14", "group": "OH", "length_ang": 1.688, "bond_order": 0.71, "charge": -0.89, "hydrogen_bonds_accepted": 1, "angle_from_the_leaving_atom": 119}], "imaginary_modes_counted_as_real_per_cm": ["38i"]}], "ways_into_side_wells": [{"from": "the reactants' complex", "to": "intermediate 4", "point": "saddle 5", "what": "Between the two ends of its descents, Si2–O14 forms.", "unstable_mode_per_cm": "70i", "that_mode_mostly_changes": ["Si2–O14"], "free_energy_at_25_C_kJ_per_mol": {"ωB97M-V": 45.7, "PBE0-D3(BJ)": 50.4, "r²SCAN-D4": 46.2, "LC-ωPBE-D3(BJ)": 50.1, "ωB97M-V in C-PCM": 54.2}, "energy_without_thermal_terms_by_ωB97M-V_kJ_per_mol": -17.5, "centre": "Si2", "centre's_charge": 0.61, "centre's_neighbours": [{"atoms": "Si2–Si10", "group": "SiH₂(Si), which leaves", "length_ang": 2.345, "bond_order": 0.96, "charge": 0.21}, {"atoms": "Si2–F1", "group": "F", "length_ang": 1.65, "bond_order": 0.59, "charge": -0.59, "hydrogen_bonds_accepted": 0, "angle_from_the_leaving_atom": 113}, {"atoms": "Si2–Si3", "group": "SiH₂(Si)", "length_ang": 2.375, "bond_order": 0.93, "charge": 0.17, "angle_from_the_leaving_atom": 105}, {"atoms": "Si2–Si11", "group": "SiH₂(Si)", "length_ang": 2.344, "bond_order": 0.96, "charge": 0.22, "angle_from_the_leaving_atom": 117}, {"atoms": "Si2–O14", "group": "OH", "length_ang": 2.933, "bond_order": 0.07, "charge": -0.95, "hydrogen_bonds_accepted": 2, "angle_from_the_leaving_atom": 81}]}], "net_reaction": {"about": "That bond's reaction with the neutral reagent, between separate molecules in the continuum with no explicit water, each at 1 mol/L but for water, which is pure. Against eight measured equilibria, ωB97M-V's net reactions are 28 kJ/mol (109%) too favourable for the four in which HF replaces a borate's OH, and 6 (47%) off on average for the rest.", "smiles": "F[Si]12[SiH2][SiH]3[SiH2][SiH]([SiH2][SiH]([SiH2]3)[SiH2]1)[SiH2]2 + NO >> NO[Si]1(F)[SiH2][SiH]2[SiH2][SiH]([SiH3])[SiH2][SiH]([SiH2]2)[SiH2]1", "free_energy_at_25_C_kJ_per_mol": {"ωB97M-V": -55.5, "PBE0-D3(BJ)": -31.6, "r²SCAN-D4": -45.5, "LC-ωPBE-D3(BJ)": -41.3, "ωB97M-V in C-PCM": -53.5}, "energy_without_thermal_terms_by_ωB97M-V_kJ_per_mol": -93.5}, "other_saddles_or_held_points": {"about": "These are the structures' own B3LYP-D4 energies, with no thermal terms, above the reactants' complex. None is on the paths above.", "list": [{"between": ["the products' complex", "an intermediate with the bond broken and a new group on the centre"], "is_a_saddle": true, "energy_kJ_per_mol": -9.4, "changing_bonds_ang": ["Si–H 1.88", "N–H 1.28"]}, {"between": ["an intermediate with the bond broken and a new group on the centre", "a side reaction's product"], "is_a_saddle": true, "energy_kJ_per_mol": 10.7, "changing_bonds_ang": ["Si–O 2.73"]}, {"between": ["intermediate 1", "an adduct"], "is_a_saddle": true, "energy_kJ_per_mol": 21.6, "changing_bonds_ang": ["Si–O 2.09", "N–H 1.31", "O–H 1.18"]}, {"between": ["an intermediate with the bond broken and a new group on the centre", "an adduct"], "is_a_saddle": true, "energy_kJ_per_mol": 35.6, "changing_bonds_ang": ["Si–Si 3.68"]}]}, "starts_in_the_search": 9000, "series": ["A bond at a corner of a ten-atom cage cut from silicon and capped with H, as on a (111) face, in which what changes is the centre's groups", "Si–Si bonds of a centre with F in cages cut from silicon, in which what changes is the site", "SiF–Si at a corner of a ten-atom cage cut from silicon and capped with H, as on a (111) face with each etchant"], "structures_ang": {"the separate cluster": ["F 1.876 -2.134 2.765", "Si 1.092 -1.247 1.609", "Si -1.159 -1.917 1.536", "Si -2.263 -0.641 -0.101", "Si -1.252 -1.003 -2.188", "Si 1.004 -0.361 -2.099", "Si 1.149 1.914 -1.541", "Si 0.135 2.288 0.543", "Si -2.117 1.635 0.453", "Si 1.247 1.026 2.183", "Si 2.115 -1.638 -0.469", "H -1.791 -1.705 2.868", "H -1.241 -3.365 1.202", "H -3.694 -1.060 -0.152", "H -1.957 -0.202 -3.227", "H -1.356 -2.441 -2.560", "H 1.651 -0.600 -3.421", "H 0.465 2.729 -2.583", "H 2.577 2.332 -1.489", "H 0.230 3.733 0.900", "H -2.766 1.877 1.772", "H -2.832 2.444 -0.571", "H 0.624 1.248 3.517", "H 2.680 1.425 2.260", "H 2.031 -3.086 -0.804", "H 3.552 -1.252 -0.402"], "the reactants' complex": ["F 2.216 -1.459 0.884", "Si 1.239 -0.602 -0.156", "Si -0.649 -1.900 -0.675", "Si -1.963 -0.681 -2.196", "Si -2.594 1.359 -1.223", "Si -0.686 2.623 -0.702", "Si 0.534 3.034 -2.663", "Si 1.177 0.996 -3.632", "Si -0.734 -0.263 -4.151", "Si 2.496 -0.200 -2.101", "Si 0.641 1.442 0.838", "O -0.633 -1.507 3.439", "N 0.062 -0.644 4.342", "O -2.860 -0.424 2.759", "O 0.866 -3.455 2.682", "O 2.690 -0.492 3.672", "H -1.436 -2.207 0.547", "H -0.204 -3.179 -1.292", "H -3.178 -1.480 -2.526", "H -3.457 2.120 -2.168", "H -3.378 1.104 0.018", "H -1.095 3.916 -0.082", "H 1.741 3.848 -2.350", "H -0.307 3.800 -3.623", "H 1.974 1.246 -4.867", "H -1.579 0.488 -5.121", "H -0.334 -1.550 -4.784", "H 2.923 -1.499 -2.689", "H 3.714 0.580 -1.747", "H 1.873 2.216 1.150", "H -0.120 1.226 2.094", "H -0.338 0.296 4.235", "H -0.186 -0.925 5.298", "H -1.965 -0.856 3.012", "H -2.657 0.168 2.020", "H 0.287 -2.665 2.985", "H 1.492 -3.064 2.056", "H 1.715 -0.559 3.948", "H 2.710 -0.850 2.772"], "saddle 1": ["F -1.465 -0.146 -2.401", "Si -0.889 -0.059 -0.850", "Si -2.932 0.274 0.317", "Si -2.635 0.432 2.641", "Si -1.609 -1.525 3.425", "Si 0.391 -1.865 2.247", "Si 1.814 -0.038 2.618", "Si 0.785 1.950 1.917", "Si -1.220 2.243 3.097", "Si 0.363 1.869 -0.396", "Si -0.093 -2.110 -0.043", "O 1.433 -0.554 -2.472", "N 1.805 0.449 -3.417", "O 3.553 -0.991 -1.096", "O 0.071 -2.282 -3.821", "O -0.402 1.626 -4.451", "H -3.862 -0.856 0.026", "H -3.593 1.521 -0.166", "H -3.951 0.625 3.316", "H -2.512 -2.693 3.226", "H -1.329 -1.405 4.884", "H 1.051 -3.113 2.731", "H 2.149 0.050 4.067", "H 3.092 -0.228 1.873", "H 1.699 3.099 2.187", "H -1.866 3.519 2.679", "H -0.943 2.327 4.558", "H 1.655 1.989 -1.113", "H -0.469 3.053 -0.757", "H -1.205 -3.095 -0.170", "H 1.088 -2.658 -0.749", "H 2.356 1.153 -2.914", "H 2.464 0.025 -4.081", "H 3.408 -0.597 -0.223", "H 2.678 -0.833 -1.613", "H 0.608 -1.602 -3.276", "H -0.836 -1.947 -3.773", "H 0.446 1.191 -4.098", "H -1.098 1.200 -3.928"], "intermediate 1": ["F 1.022 0.031 2.370", "Si 0.602 0.415 0.658", "Si 2.491 -0.775 -0.105", "Si 1.948 -2.557 -1.541", "Si 0.138 -3.782 -0.690", "Si -1.787 -2.445 -0.605", "Si -2.237 -1.567 -2.731", "Si -0.420 -0.221 -3.340", "Si 1.383 -1.685 -3.642", "Si 0.063 1.295 -1.599", "Si -1.476 -0.680 0.919", "O 0.748 2.111 1.022", "N 1.459 2.630 2.166", "O -1.753 3.389 1.178", "O -0.621 0.856 4.497", "O -0.584 3.581 3.763", "H 3.376 0.148 -0.880", "H 3.337 -1.329 0.994", "H 3.130 -3.462 -1.668", "H -0.110 -4.976 -1.549", "H 0.464 -4.283 0.676", "H -2.937 -3.284 -0.150", "H -2.455 -2.664 -3.717", "H -3.495 -0.769 -2.670", "H -0.723 0.460 -4.637", "H 1.039 -2.782 -4.592", "H 2.564 -0.967 -4.204", "H -1.108 2.232 -1.607", "H 1.191 2.127 -2.139", "H -2.576 0.303 0.675", "H -1.718 -1.237 2.283", "H 1.829 1.819 2.672", "H 2.266 3.119 1.767", "H -0.891 2.937 1.036", "H -2.416 2.701 1.012", "H -0.061 0.506 3.778", "H -0.673 1.819 4.305", "H -1.252 3.627 3.049", "H 0.241 3.360 3.244"], "saddle 2": ["F -1.410 -2.317 1.454", "Si -0.789 -0.782 1.586", "Si 1.176 -1.126 0.340", "Si 0.498 -1.819 -1.815", "Si -1.812 -2.220 -1.955", "Si -2.985 -0.244 -1.476", "Si -2.413 1.304 -3.147", "Si -0.116 1.776 -3.204", "Si 1.007 -0.263 -3.497", "Si 0.542 2.784 -1.171", "Si -2.542 0.515 0.715", "O -0.747 -0.559 3.241", "N 0.181 -1.315 4.039", "O 0.442 1.977 2.087", "O 3.118 1.407 2.801", "O 2.927 -1.208 3.588", "H 2.113 0.018 0.291", "H 1.881 -2.285 0.961", "H 1.212 -3.100 -2.103", "H -2.243 -3.354 -1.093", "H -2.118 -2.600 -3.365", "H -4.450 -0.529 -1.553", "H -3.190 2.557 -2.907", "H -2.925 0.739 -4.433", "H 0.085 2.506 -4.505", "H 0.685 -0.922 -4.799", "H 2.484 -0.041 -3.498", "H -0.118 4.132 -1.463", "H 1.944 3.171 -1.643", "H -2.305 1.975 0.779", "H -3.733 0.197 1.557", "H 1.376 1.775 2.313", "H -0.274 -2.217 4.220", "H 0.456 2.162 1.111", "H 3.625 1.448 1.977", "H 3.105 0.447 3.043", "H 3.199 -1.851 2.917", "H 1.939 -1.316 3.670", "H 0.174 -0.822 4.937"], "intermediate 2": ["F -1.130 -1.852 1.634", "Si -0.409 -0.262 1.602", "Si 1.329 -1.083 0.243", "Si 0.539 -1.812 -1.852", "Si -1.767 -2.236 -1.805", "Si -2.934 -0.247 -1.376", "Si -2.426 1.275 -3.089", "Si -0.141 1.798 -3.193", "Si 0.957 -0.245 -3.548", "Si 0.596 2.861 -1.213", "Si -2.417 0.617 0.753", "O -0.175 -0.232 3.290", "N 0.115 -1.448 3.992", "O 0.359 1.540 1.724", "O 2.738 1.364 2.893", "O 2.830 -1.226 3.758", "H 2.457 -0.131 0.042", "H 1.903 -2.288 0.917", "H 1.243 -3.084 -2.205", "H -2.111 -3.300 -0.821", "H -2.180 -2.741 -3.148", "H -4.400 -0.538 -1.423", "H -3.236 2.511 -2.867", "H -2.915 0.687 -4.374", "H 0.019 2.545 -4.488", "H 0.552 -0.866 -4.847", "H 2.434 -0.036 -3.634", "H -0.099 4.192 -1.465", "H 1.977 3.250 -1.726", "H -2.475 2.105 0.713", "H -3.504 0.169 1.676", "H 1.273 1.533 2.145", "H -0.486 -2.178 3.594", "H 0.449 1.985 0.799", "H 3.452 1.493 2.251", "H 2.821 0.417 3.186", "H 3.144 -1.816 3.056", "H 1.856 -1.446 3.866", "H -0.238 -1.276 4.938"], "saddle 3": ["F -1.613 -1.414 1.680", "Si -0.537 -0.010 1.573", "Si 1.001 -1.374 0.419", "Si 0.224 -2.035 -1.703", "Si -2.114 -1.930 -1.847", "Si -2.833 0.289 -1.602", "Si -1.855 1.577 -3.302", "Si 0.489 1.560 -3.212", "Si 1.130 -0.689 -3.398", "Si 1.312 2.567 -1.240", "Si -2.300 1.146 0.525", "O -0.393 0.079 3.276", "N -0.469 -1.107 4.076", "O 0.538 1.512 1.557", "O 2.231 -1.522 4.046", "O 2.821 0.915 2.919", "H 2.350 -0.762 0.246", "H 1.207 -2.635 1.195", "H 0.650 -3.446 -1.961", "H -2.757 -2.818 -0.838", "H -2.536 -2.425 -3.190", "H -4.316 0.331 -1.787", "H -2.369 2.975 -3.190", "H -2.332 1.059 -4.619", "H 0.946 2.214 -4.484", "H 0.704 -1.245 -4.718", "H 2.618 -0.809 -3.354", "H 0.968 4.014 -1.526", "H 2.795 2.569 -1.547", "H -2.079 2.615 0.391", "H -3.523 0.980 1.369", "H 1.400 1.362 2.034", "H -1.181 -1.712 3.651", "H 0.822 1.908 0.462", "H 1.227 -1.506 4.100", "H 2.438 -2.245 3.436", "H 2.648 0.017 3.305", "H 3.550 0.782 2.295", "H -0.861 -0.785 4.965"], "the products' complex": ["F -0.091 -0.285 0.944", "Si -1.113 -0.401 -0.549", "Si -0.138 -2.518 -0.889", "Si 2.112 -2.364 -0.242", "Si 3.136 -0.651 -1.477", "Si 2.271 1.452 -0.901", "Si 2.911 1.830 1.321", "Si 2.125 0.228 2.844", "Si 2.297 -1.984 2.070", "Si -0.035 0.805 3.553", "Si -0.055 1.602 -1.204", "O -2.099 -0.409 -2.035", "N -2.941 -1.567 -2.162", "O -2.502 -0.314 0.437", "O -3.526 1.667 -2.933", "O -4.310 1.710 -0.214", "H -0.764 -3.574 -0.035", "H -0.184 -3.028 -2.291", "H 2.859 -3.629 -0.529", "H 2.938 -0.914 -2.933", "H 4.610 -0.642 -1.241", "H 2.967 2.482 -1.733", "H 2.458 3.180 1.768", "H 4.404 1.845 1.376", "H 3.019 0.329 4.042", "H 3.617 -2.514 2.527", "H 1.266 -2.804 2.772", "H -0.648 1.851 2.697", "H -0.954 -0.359 3.635", "H -0.306 2.043 -2.609", "H -0.524 2.724 -0.334", "H -2.290 -0.303 1.382", "H -3.874 -1.270 -1.858", "H -2.934 2.383 -3.204", "H 0.043 1.381 4.930", "H -2.923 0.927 -2.646", "H -3.693 0.995 0.060", "H -4.114 1.822 -1.169", "H -3.015 -1.724 -3.171"], "held point 1": ["F 0.216 0.072 -2.929", "Si -0.187 -0.709 -1.543", "Si 1.677 -1.912 -0.767", "Si 1.334 -2.683 1.429", "Si -0.941 -2.505 1.969", "Si -1.555 -0.242 2.025", "Si -0.186 0.919 3.537", "Si 2.062 0.844 2.874", "Si 2.611 -1.435 2.949", "Si 2.346 1.790 0.720", "Si -1.448 0.699 -0.132", "O -1.184 -1.978 -2.006", "N -2.464 -1.632 -2.581", "O -2.910 0.896 -3.914", "O -1.512 3.126 -2.874", "O 1.193 2.772 -2.334", "H 2.920 -1.111 -0.892", "H 1.802 -3.088 -1.678", "H 1.739 -4.119 1.467", "H -1.774 -3.250 0.982", "H -1.181 -3.116 3.308", "H -2.980 -0.154 2.466", "H -0.409 0.336 4.895", "H -0.684 2.326 3.600", "H 2.824 1.441 4.026", "H 4.050 -1.652 2.613", "H 2.402 -2.023 4.307", "H 3.860 1.600 0.674", "H 2.361 3.230 1.233", "H -0.964 2.096 -0.096", "H -2.837 0.711 -0.673", "H -2.379 1.613 -3.504", "H -3.152 -1.894 -1.867", "H -2.716 0.081 -3.394", "H -0.556 3.026 -2.646", "H -1.534 3.818 -3.551", "H 1.411 2.409 -1.436", "H 1.326 2.010 -2.919", "H -2.580 -2.312 -3.339"], "intermediate 3": ["F -1.083 -2.783 -2.416", "Si -0.179 -1.806 -1.437", "Si -0.141 -2.974 0.604", "Si -1.672 -2.110 2.169", "Si -3.413 -1.026 1.030", "Si -2.603 0.918 -0.001", "Si -1.563 2.308 1.579", "Si 0.234 1.200 2.597", "Si -0.705 -0.632 3.717", "Si 1.812 0.568 0.949", "Si -1.114 0.333 -1.726", "O 1.329 -1.734 -2.169", "N 2.115 -2.942 -2.041", "O 2.723 2.491 -1.603", "O 0.633 4.345 -1.635", "O 2.634 0.378 -3.494", "H -0.560 -4.376 0.299", "H 1.235 -3.034 1.157", "H -2.252 -3.279 2.899", "H -4.003 -1.934 0.004", "H -4.498 -0.669 1.987", "H -3.746 1.641 -0.636", "H -1.097 3.533 0.859", "H -2.604 2.761 2.549", "H 0.761 2.136 3.644", "H -1.762 -0.289 4.719", "H 0.351 -1.380 4.463", "H 0.800 -0.367 0.282", "H 2.502 -0.509 1.777", "H -1.874 0.289 -3.010", "H -0.041 1.345 -1.875", "H 2.987 -2.627 -1.603", "H 2.359 -3.184 -3.007", "H 2.562 1.964 -0.764", "H 3.600 2.889 -1.481", "H 1.372 3.695 -1.614", "H 0.055 4.078 -0.904", "H 2.163 -0.335 -3.016", "H 2.681 1.119 -2.852"], "saddle 4": ["F -1.195 -2.826 -2.449", "Si -0.260 -1.847 -1.512", "Si -0.148 -2.983 0.551", "Si -1.622 -2.092 2.158", "Si -3.418 -1.043 1.071", "Si -2.667 0.884 -0.036", "Si -1.634 2.336 1.492", "Si 0.204 1.300 2.513", "Si -0.604 -0.586 3.648", "Si 1.747 0.627 0.865", "Si -1.189 0.301 -1.775", "O 1.229 -1.770 -2.273", "N 2.012 -2.984 -2.164", "O 2.698 2.485 -1.435", "O 0.754 4.284 -1.656", "O 2.829 0.421 -3.176", "H -0.571 -4.390 0.289", "H 1.247 -3.015 1.058", "H -2.157 -3.243 2.945", "H -4.037 -1.980 0.090", "H -4.464 -0.670 2.064", "H -3.834 1.576 -0.660", "H -1.201 3.560 0.757", "H -2.649 2.763 2.497", "H 0.781 2.255 3.507", "H -1.611 -0.239 4.695", "H 0.516 -1.289 4.338", "H 0.896 -0.442 0.219", "H 2.747 -0.205 1.627", "H -1.950 0.271 -3.056", "H -0.107 1.306 -1.909", "H 2.895 -2.673 -1.747", "H 2.232 -3.226 -3.135", "H 2.327 1.725 -0.352", "H 3.562 2.843 -1.176", "H 1.499 3.617 -1.559", "H 0.115 4.039 -0.971", "H 2.239 -0.267 -2.813", "H 2.790 1.178 -2.528"], "intermediate 4": ["F 2.467 0.419 -0.019", "Si 0.841 -0.619 0.223", "Si 0.254 -0.001 -1.974", "Si -1.683 1.333 -2.054", "Si -3.551 -0.031 -1.675", "Si -3.286 -1.047 0.420", "Si -3.452 0.686 1.988", "Si -1.581 2.073 1.727", "Si -1.611 3.013 -0.420", "Si 0.358 0.782 2.055", "Si -1.152 -2.039 0.552", "O 4.928 -0.356 0.455", "N 4.541 -1.700 0.737", "O 1.819 -1.974 0.458", "O 1.839 -3.832 -1.581", "O 2.526 3.057 -0.569", "H -0.058 -1.240 -2.752", "H 1.323 0.706 -2.738", "H -1.790 1.975 -3.400", "H -4.807 0.771 -1.731", "H -3.632 -1.055 -2.756", "H -4.403 -2.018 0.640", "H -4.713 1.461 1.804", "H -3.466 0.146 3.379", "H -1.623 3.174 2.736", "H -2.788 3.917 -0.566", "H -0.395 3.857 -0.618", "H 0.097 -0.065 3.259", "H 1.462 1.711 2.436", "H -1.137 -2.722 1.890", "H -1.212 -3.175 -0.428", "H 4.066 0.079 0.251", "H 5.082 -2.294 0.100", "H 2.811 -1.840 0.552", "H 1.176 -3.522 -2.216", "H 1.797 -3.174 -0.846", "H 1.605 3.353 -0.627", "H 2.465 2.097 -0.370", "H 4.884 -1.906 1.680"], "saddle 5": ["F 2.780 -1.846 1.229", "Si 1.480 -1.316 0.362", "Si 1.739 -2.605 -1.616", "Si 0.031 -2.216 -3.178", "Si 0.050 0.057 -3.756", "Si -0.198 1.340 -1.807", "Si -2.282 0.787 -0.883", "Si -2.293 -1.469 -0.238", "Si -2.028 -2.748 -2.188", "Si -0.566 -2.023 1.262", "Si 1.615 0.908 -0.367", "O -0.618 1.318 2.519", "N -0.349 2.704 2.672", "O 1.564 0.173 2.887", "O 3.998 0.960 2.495", "O -2.687 4.041 2.150", "H 1.753 -4.055 -1.267", "H 3.053 -2.294 -2.251", "H 0.246 -3.056 -4.392", "H 1.334 0.395 -4.431", "H -1.059 0.355 -4.706", "H -0.180 2.789 -2.165", "H -2.639 1.681 0.249", "H -3.317 0.968 -1.941", "H -3.602 -1.803 0.397", "H -3.142 -2.464 -3.136", "H -2.069 -4.199 -1.857", "H -0.870 -1.515 2.622", "H -0.519 -3.512 1.341", "H 1.669 1.943 0.691", "H 2.857 1.040 -1.183", "H 0.292 0.801 2.686", "H 0.029 2.852 3.615", "H 1.484 -0.560 3.513", "H -3.097 3.525 1.440", "H 3.037 0.647 2.650", "H 3.916 1.884 2.218", "H -1.822 3.563 2.339", "H 0.410 2.950 2.025"]}, "run_times": ["search by a learned potential (OrbMol-v2) plus a model of solvation (39 atoms): 811 s on 32 vCPUs (AMD EPYC).", "convergence of saddles, with the descents to their ends, by B3LYP-D4 in C-PCM water, in PySCF, 10 runs (39 atoms): 1,104 to 6,376 s each on 32 vCPUs (AMD EPYC, Intel Xeon).", "relaxation of the lowest candidates by B3LYP-D4 in C-PCM water, in PySCF, 8 runs (39 atoms): 134 to 1,644 s each on 32 vCPUs (AMD EPYC, Intel Xeon).", "vibrations by B3LYP-D4 in C-PCM water, in PySCF, 26 runs (26 to 39 atoms): 810 to 2,667 s each on 32 vCPUs (AMD EPYC, Intel Xeon).", "def2-TZVPD single points in PySCF, in four functionals in SMD water, and in ωB97M-V also in C-PCM and a vacuum, 14 runs (39 atoms): 1,056 to 1,845 s each on 16 vCPUs (AMD EPYC, Intel Xeon).", "search by a learned potential (OrbMol-v2) plus a model of solvation, 5 runs (5 to 31 atoms): 11 to 739 s each on 16 vCPUs (AMD EPYC).", "relaxation of the lowest candidates by B3LYP-D4 in C-PCM water, in PySCF, 2 runs (26 to 31 atoms): 123 to 1,240 s each on 16 vCPUs (AMD EPYC).", "relaxation of the lowest candidates by B3LYP-D4 in C-PCM water, in PySCF, 4 runs (5 to 13 atoms): 19 to 147 s each on 4 vCPUs (AMD EPYC).", "vibrations by B3LYP-D4 in C-PCM water, in PySCF, 4 runs (5 to 13 atoms): 11 to 197 s each on 4 vCPUs (AMD EPYC).", "def2-TZVPD single points in PySCF, in four functionals in SMD water, and in ωB97M-V also in C-PCM and a vacuum, 4 runs (5 to 13 atoms): 28 to 124 s each on 4 vCPUs (AMD EPYC).", "search by a learned potential (OrbMol-v2) plus a model of solvation (5 atoms): 72 s on 4 vCPUs (AMD EPYC).", "def2-TZVPD single points in PySCF, in four functionals in SMD water, and in ωB97M-V also in C-PCM and a vacuum, 2 runs (26 to 31 atoms): 487 to 1,413 s each on 8 vCPUs (Intel Xeon)."]}